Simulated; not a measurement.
{"material": "amorphous SiO₂/largely crystalline HfO₂ with an oxide layer of Ta, at 10.9×10¹⁴ cations/cm²", "family": "thinner and thicker dipole layers between amorphous silica and largely crystalline hafnia", "design": {"dopant": "Ta", "codopant": null, "share": 50, "cations": 12}, "added_cations_1e14_per_cm2": {"Ta": 10.88}, "method": "Learned potentials made this structure. NEP89 quenched the two films, and PET-MAD relaxed them, and then, with every mass set to 25 u, melted the middle of the stack at 5000 K, held it at 3200 K for 4.5 ps, cooled it to 1400 K in 9 ps and then to 100 K, and relaxed it. r²SCAN at 500 eV (PAW, Γ point, dipole correction) then relaxed it for up to 12 steps, towards 0.12 eV/Å. Atoms tagged 0 stayed where the potentials put them, and those tagged 2 moved as one body. The undoped stacks' and crystalline oxides' values were calculated beforehand in the DFT code, with the same PAW files. A threshold shift is the vacuum step of a blank, which is the same stack with a layer of HfO₂, less this stack's. The blank's layer has as many cations as this one. What HSE06 adds to the blank is taken from a blank with eight. No cell was tested for whether bonds still join the silica to the hafnia.", "check_against_measurements": "At this dose the method failed its check. With La, Al and Y, mean shifts from the blank were 0.37 V off, where predicting no shift gives 0.29, though the three came out in the measured order. From the stack with no layer, which wasn't the check's zero, they were 0.20 V off. The measured values were interpolated or scaled from other doses, and the other elements and quantities are unchecked at this one. Measured with Ta alone, in other stacks: about +0.1 V from a cap of unknown dose (Sato et al., VLSI Symposium 2008).", "limits": "There is no silicon channel, gate metal or fixed charge, and the layer was put at the interface by hand. The potentials have no explicit long-range electrostatics. PET-MAD's energies favour large dipoles more than r²SCAN's do, so it probably exaggerates differences between layers. The slab's free faces can set its gap. The melt's height is fixed by an assumed volume for each oxide, which the added thickness mostly repeats.", "note": "This is one small glass. Its step scatters from glass to glass by 0.6 to 1.2 V, depending on the layer, so only the mean of many is a prediction. A state's shares are as the DFT code divides it among the atoms, and another division would give other shares.", "zero_of_the_shifts": "The blank only adds HfO₂ to HfO₂, which should shift nothing, yet its vacuum step lies 0.41 ± 0.05 V from that of the stack with no layer, for an unknown cause. So the zero of these shifts is unsure by about that much, and those from the blank were mostly more negative than the measured ones. This layer's mean shift is negative from the blank and positive from the stack with no layer, so the calculation doesn't show which way it moves a threshold.", "threshold_shift_of_all_cells_V": {"mean": -0.365, "standard_error": 0.061, "cells": 128, "mean_from_the_stack_with_no_layer": 0.045}, "r2SCAN": {"vacuum_step_hafnia_less_silica_eV": -0.777, "slab_gap_eV": 3.503, "highest_filled_state_shares": {"Si": 0.0, "O": 0.95, "Hf": 0.05, "Ta": 0.0}, "lowest_empty_state_shares": {"Si": 0.01, "O": 0.33, "Hf": 0.02, "Ta": 0.65}, "threshold_shift_V": -0.676, "largest_force_left_eV_per_angstrom": 0.108, "dopants": {"Ta": {"effective_coordination_number": 4.95, "oxygen_bond_angstrom": 1.936, "share_of_its_oxygens_on_Si": 0.29, "share_of_its_oxygens_on_Hf": 0.51}}, "Si_O_Si_bridges": 41, "oxygens_on_one_Si": 14, "O_O_bonds": 0}, "structure_from_the_learned_potentials": {"cell_angstrom": [10.5, 10.5, 31.0], "elements": "Si O O O O Si O Si O O O O O O O O Si O O O O Si Si O Si Si Si Si O O O O O O O O O Si O O O Si Si O O O Si O Si Si Si Si O O Si O O O O O O O Si Si O O Si Si O Si O O O O O O O Hf O O O O O O Hf Hf Hf Hf Hf Hf Hf O O Hf Hf Hf Hf Hf Hf Hf Hf Hf Hf O O O O O Hf O O O Hf O O Hf O O O O O O O O O O O O O Hf O O Hf O O O O O Hf O O O O O Ta Ta Ta Ta O O Ta O O Ta O O Ta O O O O Ta O Ta O O O O O O O O O O O O O Ta O O Ta O Ta O O O", "tags": "000001100110010111111111100010001000000110111110011101001001010011111110221112121112121112222121111112212212211121221112221222122211222211122112111111111111111111111111111111111111111111", "positions_angstrom": [[9.438, 1.567, 7.177], [3.667, 6.087, 7.336], [10.252, 8.343, 5.556], [7.912, 2.169, 7.33], [0.241, 3.894, 8.458], [9.184, 9.748, 11.059], [7.832, 2.177, 11.653], [0.986, 3.529, 7.085], [6.335, 0.138, 7.091], [5.01, 8.084, 11.297], [3.756, 10.03, 16.654], [3.45, 8.221, 8.86], [4.907, 9.695, 5.2], [1.654, 2.057, 10.586], [9.073, 8.654, 8.056], [5.19, 1.228, 14.665], [1.768, 6.208, 11.5], [7.825, 10.386, 10.403], [1.297, 5.776, 10.0], [5.74, 0.83, 11.82], [5.029, 9.446, 13.497], [5.912, 6.907, 10.641], [7.788, 3.006, 13.095], [3.717, 2.763, 12.117], [10.402, 5.134, 9.466], [6.342, 1.71, 7.447], [2.511, 9.424, 8.27], [1.383, 8.343, 5.76], [1.42, 0.623, 15.848], [2.467, 2.821, 7.207], [5.47, 8.047, 7.14], [5.261, 2.635, 6.63], [9.47, 4.806, 10.747], [9.355, 0.16, 6.396], [1.267, 4.969, 6.411], [10.402, 2.577, 6.321], [9.43, 6.233, 8.796], [3.481, 10.419, 5.611], [10.253, 1.352, 8.571], [1.753, 10.306, 9.335], [5.779, 5.621, 11.64], [2.72, 5.62, 6.09], [2.543, 1.655, 11.907], [0.512, 5.907, 12.514], [6.258, 1.71, 9.218], [5.259, 6.362, 9.261], [0.722, 1.334, 14.553], [7.583, 8.795, 5.811], [6.082, 9.27, 6.276], [6.889, 1.208, 10.686], [5.804, 0.341, 13.384], [8.811, 7.625, 9.291], [2.229, 6.995, 5.326], [10.325, 0.374, 11.005], [9.071, 9.065, 6.467], [2.196, 9.582, 5.041], [0.264, 2.858, 14.822], [1.453, 8.596, 7.366], [3.56, 4.339, 5.423], [7.381, 7.401, 10.073], [3.37, 10.364, 7.252], [9.723, 8.385, 10.381], [4.518, 7.212, 8.149], [3.714, 2.834, 6.11], [9.0, 9.271, 12.56], [9.084, 3.944, 12.964], [8.689, 9.917, 13.973], [9.498, 5.338, 12.287], [3.164, 0.147, 11.628], [0.722, 0.954, 9.81], [6.269, 3.563, 13.123], [3.457, 1.497, 5.18], [0.322, 9.713, 23.932], [3.826, 1.939, 24.14], [0.251, 8.53, 20.449], [0.326, 2.132, 21.067], [3.815, 0.557, 20.053], [7.325, 0.467, 25.521], [5.625, 3.265, 22.399], [7.321, 9.713, 23.934], [0.578, 7.601, 15.837], [5.574, 8.5, 22.221], [2.177, 3.512, 22.181], [5.573, 6.874, 25.952], [7.359, 8.949, 18.393], [3.824, 0.465, 25.52], [8.979, 2.012, 20.162], [7.312, 9.77, 21.78], [2.118, 7.378, 20.428], [2.073, 8.304, 24.417], [9.074, 3.057, 24.436], [9.072, 4.431, 25.906], [2.074, 1.617, 25.956], [2.215, 8.875, 15.834], [5.573, 8.304, 24.417], [0.461, 10.143, 21.737], [2.286, 2.017, 20.431], [7.29, 4.334, 21.755], [5.488, 7.086, 20.602], [4.055, 4.42, 21.869], [3.859, 9.86, 21.78], [7.322, 5.724, 25.531], [3.822, 5.724, 25.531], [6.847, 10.491, 19.638], [9.072, 6.873, 25.952], [5.572, 9.678, 25.884], [3.903, 8.441, 20.277], [2.071, 4.431, 25.906], [5.574, 3.056, 24.437], [6.153, 7.369, 18.563], [2.151, 2.069, 18.277], [2.244, 0.649, 22.064], [0.323, 5.723, 25.53], [2.109, 8.587, 22.201], [3.821, 4.464, 23.952], [0.324, 0.467, 25.52], [8.988, 0.398, 21.481], [8.923, 3.166, 22.378], [6.588, 9.92, 16.779], [0.322, 4.465, 23.95], [5.573, 4.432, 25.905], [7.324, 4.466, 23.951], [5.688, 5.75, 22.096], [0.323, 1.942, 24.141], [9.076, 9.676, 25.885], [2.072, 6.873, 25.95], [0.643, 6.167, 21.252], [3.823, 7.187, 24.135], [0.322, 7.187, 24.133], [9.073, 8.303, 24.417], [3.01, 4.633, 16.95], [7.531, 8.149, 20.506], [2.075, 3.056, 24.437], [9.074, 1.616, 25.959], [7.323, 7.187, 24.134], [7.325, 1.942, 24.142], [1.524, 4.088, 19.722], [4.19, 3.018, 20.32], [0.126, 4.182, 21.633], [5.576, 1.616, 25.959], [2.074, 9.678, 25.885], [8.785, 5.774, 22.004], [9.095, 8.542, 22.352], [3.818, 9.712, 23.932], [3.545, 8.953, 12.297], [1.433, 4.024, 17.876], [0.75, 0.69, 17.928], [5.205, 0.574, 16.473], [9.063, 6.522, 19.13], [5.72, 5.171, 17.242], [9.39, 7.179, 20.929], [5.362, 1.676, 17.994], [9.237, 8.818, 17.97], [9.304, 3.608, 15.861], [9.474, 0.967, 18.514], [6.129, 6.446, 14.952], [7.919, 6.784, 14.791], [3.533, 7.3, 16.101], [6.745, 5.326, 19.935], [0.089, 2.739, 17.242], [2.501, 8.966, 13.882], [7.371, 5.569, 18.152], [9.896, 0.391, 14.376], [4.373, 5.675, 16.023], [3.075, 5.36, 11.935], [8.057, 2.667, 14.749], [1.122, 9.35, 17.55], [9.095, 5.28, 15.123], [8.434, 6.423, 12.932], [7.353, 0.296, 13.824], [1.478, 7.002, 18.582], [3.616, 5.974, 20.624], [7.025, 2.629, 20.37], [1.203, 0.275, 19.748], [5.646, 0.552, 21.764], [0.141, 5.248, 17.23], [8.119, 3.999, 17.402], [10.429, 7.361, 17.557], [8.162, 6.816, 16.812], [2.251, 7.753, 11.543], [5.481, 1.522, 19.967], [4.119, 4.778, 14.366], [4.606, 4.401, 12.593], [9.306, 3.961, 20.076], [8.365, 8.63, 14.899], [1.674, 1.433, 13.25]]}, "structure_after_r2SCAN": {"cell_angstrom": [10.5, 10.5, 31.0], "elements": "Si O O O O Si O Si O O O O O O O O Si O O O O Si Si O Si Si Si Si O O O O O O O O O Si O O O Si Si O O O Si O Si Si Si Si O O Si O O O O O O O Si Si O O Si Si O Si O O O O O O O Hf O O O O O O Hf Hf Hf Hf Hf Hf Hf O O Hf Hf Hf Hf Hf Hf Hf Hf Hf Hf O O O O O Hf O O O Hf O O Hf O O O O O O O O O O O O O Hf O O Hf O O O O O Hf O O O O O Ta Ta Ta Ta O O Ta O O Ta O O Ta O O O O Ta O Ta O O O O O O O O O O O O O Ta O O Ta O Ta O O O", "tags": "000001100110010111111111100010001000000110111110011101001001010011111110221112121112121112222121111112212212211121221112221222122211222211122112111111111111111111111111111111111111111111", "positions_angstrom": [[9.438, 1.567, 7.177], [3.667, 6.087, 7.336], [10.252, 8.343, 5.556], [7.912, 2.169, 7.33], [0.241, 3.894, 8.458], [9.185, 9.756, 10.974], [7.931, 2.09, 11.622], [0.986, 3.529, 7.085], [6.335, 0.138, 7.091], [5.111, 8.003, 11.292], [3.909, 9.979, 16.625], [3.45, 8.221, 8.86], [4.907, 9.695, 5.2], [1.715, 2.021, 10.554], [9.073, 8.654, 8.056], [5.223, 1.19, 14.602], [1.915, 6.112, 11.419], [7.886, 10.397, 10.212], [1.351, 5.809, 9.917], [5.866, 0.73, 11.795], [5.138, 9.377, 13.466], [5.995, 6.844, 10.602], [7.92, 2.927, 13.074], [3.864, 2.659, 12.015], [10.446, 5.157, 9.43], [6.342, 1.71, 7.447], [2.511, 9.424, 8.27], [1.383, 8.343, 5.76], [1.51, 0.467, 15.73], [2.467, 2.821, 7.207], [5.47, 8.047, 7.14], [5.261, 2.635, 6.63], [9.568, 4.773, 10.714], [9.355, 0.16, 6.396], [1.267, 4.969, 6.411], [10.402, 2.577, 6.321], [9.43, 6.233, 8.796], [3.481, 10.419, 5.611], [10.253, 1.352, 8.571], [1.723, 10.28, 9.326], [5.953, 5.525, 11.556], [2.72, 5.62, 6.09], [2.676, 1.573, 11.81], [0.717, 5.72, 12.468], [6.255, 1.722, 9.209], [5.296, 6.353, 9.227], [0.856, 1.216, 14.429], [7.583, 8.795, 5.811], [6.082, 9.27, 6.276], [6.951, 1.179, 10.634], [5.89, 0.289, 13.372], [8.847, 7.629, 9.284], [2.229, 6.995, 5.326], [10.338, 0.374, 11.014], [9.071, 9.065, 6.467], [2.196, 9.582, 5.041], [0.425, 2.74, 14.715], [1.453, 8.596, 7.366], [3.56, 4.339, 5.423], [7.43, 7.404, 10.051], [3.37, 10.364, 7.252], [9.787, 8.392, 10.35], [4.518, 7.212, 8.149], [3.714, 2.834, 6.11], [8.794, 9.271, 12.429], [9.225, 3.84, 12.891], [8.753, 9.877, 13.896], [9.672, 5.239, 12.259], [3.292, 0.076, 11.485], [0.727, 0.95, 9.807], [6.392, 3.469, 13.076], [3.457, 1.497, 5.18], [0.632, 9.551, 23.78], [4.136, 1.777, 23.988], [0.545, 8.373, 20.275], [0.628, 2.032, 20.909], [4.106, 0.425, 19.931], [7.635, 0.305, 25.369], [5.929, 3.112, 22.241], [7.631, 9.551, 23.782], [0.809, 7.485, 15.722], [5.878, 8.362, 22.066], [2.485, 3.368, 22.039], [5.883, 6.712, 25.8], [7.607, 8.818, 18.244], [4.134, 0.304, 25.368], [9.286, 1.906, 20.028], [7.622, 9.639, 21.629], [2.415, 7.227, 20.27], [2.383, 8.142, 24.265], [9.384, 2.896, 24.284], [9.382, 4.27, 25.754], [2.385, 1.455, 25.804], [2.435, 8.773, 15.767], [5.884, 8.142, 24.264], [0.755, 9.97, 21.589], [2.571, 1.883, 20.29], [7.6, 4.197, 21.619], [5.761, 6.95, 20.491], [4.359, 4.274, 21.727], [4.143, 9.72, 21.635], [7.633, 5.562, 25.379], [4.133, 5.562, 25.379], [7.123, 10.354, 19.508], [9.383, 6.711, 25.8], [5.882, 9.516, 25.732], [4.183, 8.31, 20.126], [2.381, 4.27, 25.753], [5.885, 2.894, 24.285], [6.402, 7.242, 18.465], [2.398, 1.958, 18.136], [2.521, 0.498, 21.924], [0.633, 5.561, 25.378], [2.4, 8.43, 22.044], [4.132, 4.302, 23.8], [0.634, 0.305, 25.368], [9.299, 0.256, 21.321], [9.227, 3.015, 22.223], [6.728, 9.761, 16.674], [0.632, 4.303, 23.798], [5.883, 4.27, 25.753], [7.634, 4.304, 23.798], [5.984, 5.609, 21.976], [0.634, 1.78, 23.989], [9.386, 9.514, 25.733], [2.382, 6.711, 25.798], [0.939, 6.04, 21.109], [4.134, 7.025, 23.983], [0.632, 7.025, 23.981], [9.384, 8.141, 24.265], [3.251, 4.528, 16.791], [7.847, 8.023, 20.355], [2.385, 2.894, 24.285], [9.384, 1.454, 25.806], [7.633, 7.025, 23.982], [7.636, 1.78, 23.99], [1.816, 3.989, 19.591], [4.472, 2.887, 20.18], [0.439, 4.063, 21.501], [5.886, 1.454, 25.807], [2.385, 9.517, 25.733], [9.101, 5.638, 21.872], [9.411, 8.402, 22.199], [4.129, 9.55, 23.78], [3.652, 8.908, 12.247], [1.694, 3.914, 17.756], [0.996, 0.564, 17.81], [5.387, 0.476, 16.393], [9.331, 6.37, 18.974], [5.937, 5.068, 17.109], [9.673, 7.041, 20.779], [5.628, 1.566, 17.902], [9.491, 8.689, 17.833], [9.543, 3.567, 15.796], [9.733, 0.816, 18.378], [6.33, 6.357, 14.83], [8.12, 6.723, 14.7], [3.781, 7.228, 16.006], [7.018, 5.19, 19.817], [0.318, 2.647, 17.158], [2.608, 8.969, 13.812], [7.586, 5.464, 18.032], [10.028, 0.31, 14.151], [4.599, 5.597, 15.889], [3.243, 5.237, 11.709], [8.226, 2.632, 14.719], [1.388, 9.197, 17.487], [9.309, 5.222, 15.011], [8.642, 6.37, 12.851], [7.411, 0.268, 13.928], [1.752, 6.804, 18.433], [3.911, 5.841, 20.504], [7.334, 2.496, 20.242], [1.478, 0.14, 19.624], [5.941, 0.408, 21.64], [0.362, 5.106, 17.053], [8.338, 3.887, 17.316], [10.685, 7.231, 17.448], [8.348, 6.733, 16.704], [2.373, 7.655, 11.555], [5.776, 1.393, 19.867], [4.239, 4.778, 14.202], [4.751, 4.31, 12.47], [9.601, 3.853, 19.949], [8.583, 8.57, 14.827], [1.857, 1.326, 13.172]]}, "run_times": ["melt and quench of 2 cells with the learned potential PET-MAD, 64 runs (186 atoms): 2,757 to 5,511 s each on 4 vCPUs (AMD EPYC, Intel Xeon).", "r²SCAN relaxation, 128 runs (186 atoms): 140 to 1,916 s each on 16 vCPUs (AMD EPYC, Intel Xeon).", "HSE06 single point, 4 runs (186 atoms): 699 to 1,373 s each on 16 vCPUs (AMD EPYC, Intel Xeon)."]}